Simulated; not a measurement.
{"formula": "Ca3AgGa2", "space_group": "P4/mmm", "property": "orbital make-up of the electronic states", "method": {"name": "r²SCAN, with Löwdin's projections of the states", "program": "our DFT code", "known_error": "In our tests on 61 crystals, our DFT code and VASP agreed within 0.05 eV on a centre and 1 point on a share nine times in ten, but another choice of orbitals often changes a share by 10 to 60% of itself, and typically moves a centre by 0.1 eV, or by 0.3 for an early metal's d and 0.7 for a metal's p."}, "notes": ["Our DFT code projects the states on free atoms' orbitals, made orthogonal by Löwdin's method, and our own script averages over energy, so counts and shares are approximate.", "A shell's centre is the mean energy of the middle 80% of its filled states, over all its element's atoms, and its marks are the means around their 10% and 90% points. Its count includes its share of the bonds, so a formally empty shell has one too.", "Energies are from the Fermi level, and states are counted down to −12 eV, or −17 for Ga 4s and Ga 4p. A shell may have gaps between its marks, so its centre is a mean and needn't be a level. Weight in a distant band can pull a mark far out, and the centre too.", "Densities of states are of both spins, and are converged to about 5%, except beside narrow peaks and in dips. Those at the Fermi level are averaged over about 0.1 eV, so beside a steep edge they take in its tail.", "The rest of the states lies in shells that aren't named, such as most elements' outer s, or in no orbital, as between the atoms. Most metals' empty p shells aren't projected on, so their neighbours' counts and shares take in part of that weight.", "The empty d shell of Ca is projected on for the shares, and not for the counts.", "The d shell of Ca is wide enough to take in part of the neighbours' states, so its weight at the Fermi level can be too high."], "values": {"filled_shells": {"Ag 4d": {"electrons_per_atom": 9.9, "centre_eV": -4.9, "lower_mark_eV": -5.2, "upper_mark_eV": -4.6}, "Ga 4s": {"electrons_per_atom": 1.6, "centre_eV": -5.84, "lower_mark_eV": -7.1, "upper_mark_eV": -2.9}, "Ga 4p": {"electrons_per_atom": 2.8, "centre_eV": -1.46, "lower_mark_eV": -4.1, "upper_mark_eV": -0.4}}, "states_at_the_fermi_level_per_eV_per_atom": 0.47, "mean_states_per_eV_per_atom_in_ranges_from_the_fermi_level": {"−1.5 to 0 eV": 0.52, "−0.3 to 0 eV": 0.5, "0 to 0.3 eV": 0.5, "0 to 1.5 eV": 0.48}, "shares_at_the_fermi_level_percent": {"Ca 3d": 40, "Ga 4p": 37, "Ga 4s": 3, "Ag 4d": 1, "the rest": 19}, "states_at_the_fermi_level_per_eV_per_atom_of_its_element": {"Ca 3d": 0.38, "Ag 4d": 0.026, "Ga 4s": 0.036, "Ga 4p": 0.53}}, "structure": {"cell": {"a": 3.662, "c": 10.979}, "sites": [["Ca", "1a", 0, 0, 0], ["Ca", "2g", 0, 0, 0.3292], ["Ag", "1d", 0.5, 0.5, 0.5], ["Ga", "2h", 0.5, 0.5, 0.1613]], "relaxed_in": "r²SCAN", "starting_structure": "a calculated one from the Alexandria database"}, "ground_state": {"method": "r²SCAN", "program": "our DFT code", "energy_above_hull_meV_per_atom": 43, "magnetic_order": "none"}, "notes_on_the_results": {"notes": ["Within 1.5 eV of the Fermi level the density of states, per eV and atom and averaged over about 0.1 eV, is highest (0.65) at the lower end of that range. Within 1.5 eV of the Fermi level it is lowest (0.44) at +0.80 eV."]}, "run_times": {"this_property": ["Our DFT code, r²SCAN single point with density of states, 2 runs (6 atoms, 400 k-points, 1,944-point k-mesh for the density of states): 49 to 61 s each on 4 vCPUs (Intel Xeon).", "Of these, the runs added for the analysis of the shells (methods run: r²SCAN) used 3.3 vCPU-minutes.", "Of these, the runs added for the analysis of the Fermi level (methods run: r²SCAN) used 4.1 vCPU-minutes.", "A calculation may also rest on runs that weren't added for it."]}}